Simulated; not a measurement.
{"formula": "Ta5Mn4Pd", "space_group": "P4/mmm", "property": "magnetic ground state among collinear orders", "method": {"name": "r²SCAN", "program": "dft", "known_error": "On metals of V to Ni other than oxides and halides in our tests, it told rightly whether a magnet has a net moment or is an antiferromagnet in 82 of 96, made strong magnets' net moments 14% too large on average, and gave moments to 13 of 22 that have no magnetic order. Its competing phases and elements may have used any of our builds. Put on one zero, their energies agreed within 0.13 meV per atom in nine of ten, but about one magnetic run in fifty ended in another state."}, "notes": ["The values leave out spin–orbit coupling."], "structure": {"cell": {"a": 3.017, "c": 16.056}, "sites": [["Ta", "1a", 0, 0, 0], ["Ta", "2g", 0, 0, 0.1904], ["Ta", "2g", 0, 0, 0.3809], ["Mn", "2h", 0.5, 0.5, 0.0951], ["Mn", "2h", 0.5, 0.5, 0.2862], ["Pd", "1d", 0.5, 0.5, 0.5]], "relaxed_in": "r²SCAN", "starting_structure": "a calculated one from the Alexandria database"}, "values": {"magnetic_order": "none", "kind_of_order_is_decided_in_this_method": true, "net_moment_μB_per_formula_unit": 0.0}, "ground_state": {"method": "r²SCAN", "program": "dft", "energy_above_hull_meV_per_atom": 76}, "notes_on_the_results": {"notes": ["No lower state came from starting with parallel or opposed spins."]}}